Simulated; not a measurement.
{"formula": "Zr", "space_group": "P6_3/mmc", "property": "sound speeds, the Debye temperature, and rough estimates of the thermal conductivity", "method": {"name": "Christoffel's equation for sound, starting from the crystal as relaxed in vdW-DF3-opt2", "program": "VASP 6.6.1", "run_in": "vdW-DF3-opt2", "by_quantity": ["Debye temperature, longitudinal speed of sound, transverse speed of sound: vdW-DF3-opt2, from the elastic constants"], "in_general": "The elastic constants, from strained cells in the ground state's own method, give the speeds and the Debye temperature. Cahill's model gives the conductivity of a glass, and Slack's formula a rough one for the crystal, with no scattering calculated and the anharmonicity guessed from Poisson's ratio. In our test on 51 measured crystals, with r²SCAN's elastic constants, Slack's was typically off by a factor of 2.6, either way. The ground state's own program gives the stresses. Our own scripts fit the elastic constants to them, and apply the published formulas."}, "structure": {"cell": {"a": 3.201, "c": 5.134}, "sites": [["Zr", "2c", "1/3", "2/3", 0.25]], "relaxed_in": "vdW-DF3-opt2", "starting_structure": "a measured one from the Crystallography Open Database"}, "values": {"longitudinal_sound_speed_of_a_polycrystal_in_km/s": 4.62, "shear_sound_speed_of_a_polycrystal_in_km/s": 2.21, "Debye_mean_of_the_sound_speeds_in_km/s": 2.47, "highest_sound_speed_in_any_direction_in_km/s": 5.06, "lowest_sound_speed_in_any_direction_in_km/s": 1.84, "acoustic_impedance_of_a_polycrystal_in_MRayl": 30.7, "Debye_temperature_from_the_elastic_constants_in_K": 259, "least_lattice_thermal_conductivity_at_300_K_by_Cahill's_model_in_W/(m_K)": 0.59, "lattice_thermal_conductivity_at_300_K_by_Slack's_formula_in_W/(m_K)": null}, "notes_on_the_results": {"notes": ["Sound, from the elastic constants by VASP's vdW-DF3-opt2: in a polycrystal 4.62 km/s lengthwise and 2.21 in shear, from a bulk modulus of 98.5 GPa, a shear modulus of 32.4 GPa and a density of 6.65 g/cm³. Its acoustic impedance is 30.7 MRayl.", "The three waves' speeds in km/s are 4.72, 2.44 and 1.84 along a; 5.06, 1.84 and 1.84 along c. Over all directions they range from 1.84 to 5.06.", "Debye temperature: 259 K, from a mean speed of 2.47 km/s, which is over the single crystal's directions and weights the slowest waves most.", "Cahill's model gives 0.59 W/(m K) at 300 K for the conductivity that its lattice would have as a glass, which is roughly the least that it could have.", "In vdW-DF3-opt2 it is a metal, whose electrons carry and scatter heat, so Slack's estimate is left out."]}, "run_times": {"this_calculation": ["The learned potential PET-OMat, finite-difference Hessian to precondition DFT's relaxation, 4 runs (2 atoms): 1 to 12 s each on 4 vCPUs (AMD EPYC), summing to 25 s.", "VASP, vdW-DF3-opt2 relaxation in a fixed cell for the elastic constants, 4 runs (2 atoms, 10,000 k-points): from 65 s (1 step) to 20 min (5 steps) on 16 vCPUs, summing to 36 min.", "Together these used 9.5 vCPU-hours."]}}